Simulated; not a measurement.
{"formula": "CaSc4Ni5", "space_group": "P4/mmm", "property": "orbital make-up of the electronic states", "method": {"name": "r²SCAN, with Löwdin's projections of the states", "program": "our DFT code", "known_error": "In our tests on 61 crystals, our DFT code and VASP agreed within 0.05 eV on a centre and 1 point on a share nine times in ten, but another choice of orbitals often changes a share by 10 to 60% of itself, and typically moves a centre by 0.1 eV, or by 0.3 for an early metal's d and 0.7 for a metal's p."}, "notes": ["Our DFT code projects the states on free atoms' orbitals, made orthogonal by Löwdin's method, and our own script averages over energy, so counts and shares are approximate.", "A shell's centre is the mean energy of the middle 80% of its filled states, over all its element's atoms, and its marks are the means around their 10% and 90% points. Its count includes its share of the bonds, so a formally empty shell has one too.", "Energies are from the Fermi level, and states are counted down to −12 eV, or −17 for Sc 3d. A shell may have gaps between its marks, so its centre is a mean and needn't be a level. Weight in a distant band can pull a mark far out, and the centre too.", "Densities of states are of both spins, and are converged to about 5%, except beside narrow peaks and in dips. Those at the Fermi level are averaged over about 0.1 eV, so beside a steep edge they take in its tail.", "The rest of the states lies in shells that aren't named, such as most elements' outer s, or in no orbital, as between the atoms. Most metals' empty p shells aren't projected on, so their neighbours' counts and shares take in part of that weight.", "The empty d shell of Ca is projected on for the shares, and not for the counts.", "The d shells of Ca and Sc are wide enough to take in part of the neighbours' states, so their weight in the filled states and at the Fermi level can be too high."], "structure": {"cell": {"a": 3.183, "c": 16.135}, "sites": [["Ca", "1a", 0, 0, 0], ["Sc", "2g", 0, 0, 0.2104], ["Sc", "2g", 0, 0, 0.404], ["Ni", "1d", 0.5, 0.5, 0.5], ["Ni", "2h", 0.5, 0.5, 0.1274], ["Ni", "2h", 0.5, 0.5, 0.3103]], "relaxed_in": "r²SCAN", "starting_structure": "a calculated one from the Alexandria database"}, "values": {"filled_shells": {"Sc 3d": {"electrons_per_atom": 2.0, "centre_eV": -2.16, "lower_mark_eV": -3.6, "upper_mark_eV": -0.4}, "Ni 3d": {"electrons_per_atom": 8.9, "centre_eV": -1.95, "lower_mark_eV": -2.8, "upper_mark_eV": -1.1}}, "states_at_the_fermi_level_per_eV_per_atom": 0.58, "mean_states_per_eV_per_atom_in_ranges_from_the_fermi_level": {"−1.5 to 0 eV": 0.91, "−0.3 to 0 eV": 0.63, "0 to 0.3 eV": 0.6, "0 to 1.5 eV": 0.83}, "shares_at_the_fermi_level_percent": {"Sc 3d": 35, "Ni 3d": 32, "Ca 3d": 7, "the rest": 26}, "states_at_the_fermi_level_per_eV_per_atom_of_its_element": {"Ca 3d": 0.43, "Sc 3d": 0.5, "Ni 3d": 0.37}}, "ground_state": {"method": "r²SCAN", "program": "our DFT code", "energy_above_hull_meV_per_atom": 58, "magnetic_order": "none"}, "notes_on_the_results": {"notes": ["Within 1.5 eV of the Fermi level the density of states, per eV and atom and averaged over about 0.1 eV, is highest (3.07) at the lower end of that range. Within 1.5 eV of the Fermi level it is lowest (0.54) at −0.80 eV."]}, "run_times": {"this_property": ["Our DFT code, r²SCAN single point with density of states, 2 runs (10 atoms, 363 k-points, 1,764-point k-mesh for the density of states): 20 to 22 s each on 16 vCPUs (AMD EPYC).", "Of these, the runs added for the analysis of the shells (methods run: r²SCAN) used 5.9 vCPU-minutes.", "Of these, the runs added for the analysis of the Fermi level (methods run: r²SCAN) used 5.3 vCPU-minutes.", "A calculation may also rest on runs that weren't added for it."]}}